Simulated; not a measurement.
{"formula": "Cu3SbS3", "space_group": "P2_12_12_1", "property": "large polarons", "method": {"name": "r²SCAN, by Fröhlich's model and Feynman's solution of it, from the band masses, the Born charges and the vibrations at Γ", "program": "dft", "known_error": "In our tests on six simple semiconductors and halides, the electrons' coupling lay within 20% of the value that follows from measurements in five (listed by Devreese, arXiv:cond-mat/0004497) and was half of it in CuCl (whose measured phonon we took from memory), and holes, edges of d or f bands and compounds of Pb, Bi or Po weren't tested."}, "notes": ["Spin–orbit coupling is left out. Where an edge is made of the levels of Sb, other than s levels, it can change that carrier's mass severalfold, and the other values change with the mass.", "Masses are in electron masses, at the polar phonons' energy from each band edge, and α is the Fröhlich coupling. The model leaves out short-range forces, which can trap a carrier whatever its α.", "Here k is in the reciprocal vectors of the cell that is given.", "The remaining notes are on the crystal's structure and ground state.", "r²SCAN puts Cu's and Ag's filled d levels too high, so such a compound's gap is typically 0.6 to 1.1 eV too narrow, and can close."], "caution": "Some of these results are doubtful; see the notes after them.", "values": {"electron_frohlich_coupling": 0.672, "electron_polaron_binding_meV": 17, "electron_polaron_mass_m_e": 0.89, "hole_frohlich_coupling": 0.606, "hole_polaron_binding_meV": 15, "hole_polaron_mass_m_e": 1.3, "mean_longitudinal_polar_phonon_meV": 24}, "structure": {"cell": {"a": 6.503, "b": 8.031, "c": 10.268}, "sites": [["Cu", "4a", 0.0141, 0.0757, 0.0368], ["Cu", "4a", 0.0578, 0.6692, 0.0935], ["Cu", "4a", 0.1315, 0.8685, 0.4141], ["Sb", "4a", 0.1142, 0.7267, 0.7636], ["S", "4a", 0.1, 0.3164, 0.9263], ["S", "4a", 0.0988, 0.3379, 0.5553], ["S", "4a", 0.123, 0.0498, 0.2472]], "relaxed_in": "r²SCAN", "starting_structure": "a calculated one from the Materials Project"}, "ground_state": {"method": "r²SCAN", "program": "dft", "energy_above_hull_meV_per_atom": 39, "magnetic_order": "none"}, "notes_on_the_results": {"notes": ["ε∞ is 9.29 and ε₀ is 11.8, and 1/ε∞ − 1/ε₀, as a mean over directions, is 0.0221. The longitudinal polar modes that screen most lie between 8 and 40 meV. One mean stands for them only roughly.", "Electrons, at the zone-boundary point k = (0.5, 0, 0.5): the conductivity mass is 0.78, and α uses ⟨√m⟩² = 1.5, over 2 bands. Summed over the polar modes, α is 0.67, and with a mean phonon of 24 meV the length √(ħ/2mω) is 10.1 Å. The polaron is bound by 16.6 meV, and its mass is 0.89. With the band's anisotropy, the coupling adds to the polaron's mass, to first order, as α = 0.75 would in a round band. By direction and band, the masses run from about 0.30 to 7.0 or more, so one mass stands for them only roughly.", "Holes, at Γ: the conductivity mass is 1.1, and α uses ⟨√m⟩² = 1.3. Summed over the polar modes, α is 0.61, and with a mean phonon of 24 meV the length √(ħ/2mω) is 11.1 Å. The polaron is bound by 14.9 meV, and its mass is 1.3. With the band's anisotropy, the coupling adds to the polaron's mass, to first order, as α = 0.78 would in a round band. By direction and band, the masses run from about 0.44 to 4.4 or more, so one mass stands for them only roughly.", "Each band within 0.12 eV of an edge is calculated out to 0.4 Å⁻¹ from it, and interpolated smoothly between the calculated directions. The conductivity mass is from the carriers' mean squared speed in those bands, by Boltzmann's weights. Their kT is set to two fifths of the phonons' energy, so that a parabolic band's current would be carried at that energy.", "For the coupling and the range of masses, a band is taken as a parabola in each direction, which understates α and the polaron's mass where it flattens further out. Where it doesn't reach the phonons' energy, the parabola is fitted where it comes nearest to that, and is rough. In the coupling, a split-off band counts by its Boltzmann factor at 300 K, or is left out if it's over 0.04 eV away and flat in some direction. A polaron's mass is the conductivity mass times the factor that Feynman's whole solution gives for the ellipsoid that best fits its band.", "With so narrow a calculated gap, ε∞ and a light band's mass can be far off, and the polarons' values with them."]}, "run_times": {"this_property": ["r²SCAN DFPT Γ-point phonons, permittivity and Born charges with their ground state (28 atoms, 54 k-points, further k-points of its own for the field's response): 14 s on one H100 GPU.", "r²SCAN single point with band energies, 2 runs (28 atoms, 24 k-points, bands at 56 k-points): 53 to 74 s each on 16 vCPUs (Intel Xeon).", "r²SCAN single point with band energies (28 atoms, 24 k-points, bands at 169 k-points): 3.5 min on 16 vCPUs (Intel Xeon).", "Together these used 90 vCPU-minutes and 14 s of an H100."]}}